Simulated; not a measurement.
{"formula": "SrCaMgSbAs", "space_group": "Cmc2_1", "property": "point defect", "of": {"defect": "Er on Ca's site"}, "method": {"name": "r²SCAN+rVV10 supercell at one k-point, searched from several starting structures in PBEsol, corrected for its size, and set against HSE06's band edges, with the 4f electrons of Er held in the core, as many as Er³⁺ has", "program": "VASP 6.6.1, with our DFT code for the band edges and the permittivity, and pydefect 0.10.1 for the correction", "known_error": "This sort of defect wasn't checked systematically, but donors' levels deeper than 0.1 eV were 0.4 eV from measured ones on average, and anion vacancies' 0.6 eV; any level at which the 4f shell of Er gains or loses an electron is missing, and so is any charge that needs one; formation energies were 0.5 eV off for Schottky and Frenkel pairs, nearly all in halides, and a like calculation of neutral oxygen vacancies was 0.8 eV off."}, "notes": ["Charges from +1 to −1 were calculated, in a supercell of 50 atoms whose images lie 11.7 Å apart. There, at one mean-value k-point, away from Γ, VASP relaxed ten defect structures with PBEsol, and then, with r²SCAN+rVV10, the best at each charge that the defect held. A relaxation stops, often at its first step in the second functional, once it is predicted to gain under 4 meV more in the first or 8 meV in the second, and that gain is counted. One that runs out of steps may have up to 50 meV left. The size correction (after Kumagai and Oba) uses a static permittivity of 13.5 to 15.1 by axis.", "Only the nearest neighbours are listed, so longer bonds may be left out.", "The remaining notes are on the crystal's structure and ground state.", "The gap in r²SCAN+rVV10 is typically 20 to 30% too narrow, by our tests.", "With spin–orbit coupling a gap in r²SCAN+rVV10 is usually too narrow, so it needn't be nearer the real one than the gap without."], "caution": "Some of these results are doubtful; see the notes after them.", "values": {"host_band_gap_eV": 1.56, "stable_charges": [1, 0], "transition_levels": [{"charges": "+1/0", "above_valence_band_eV": 1.54, "below_conduction_band_eV": 0.02, "kind": "shallow donor"}], "formation_energy_with_fermi_level_at_valence_band_top_eV": {"+1": -0.28, "0": 1.26}, "formation_energy_with_fermi_level_in_mid_gap_eV": 0.51, "growth_for_these_energies": {"favours_the_defect": "most", "chemical_potentials_from_elements_at_0_K_eV": {"Er": -1.31, "Ca": -0.83}, "in_equilibrium_with": ["solid SrMg₂As₂ from the Materials Project", "solid ErAs from the Materials Project", "solid Ca₅Sb₂As (structure by analogy)", "solid Sr₂MgSb₂ from OQMD"]}}, "structure": {"cell": {"a": 4.494, "b": 17.094, "c": 7.605}, "sites": [["Sr", "4a", 0, 0.2106, 0], ["Ca", "4a", 0, 0.0344, 0.3557], ["Mg", "4a", 0, 0.4036, 0.1879], ["Sb", "4a", 0, 0.4348, 0.5639], ["As", "4a", 0, 0.1676, 0.5975]], "relaxed_in": "r²SCAN+rVV10", "starting_structure": "a calculated one from the Open Quantum Materials Database"}, "ground_state": {"method": "r²SCAN+rVV10", "program": "our DFT code", "energy_above_hull_meV_per_atom": 0, "magnetic_order": "none"}, "notes_on_the_results": {"notes": ["Aligned by the mean electrostatic potential, HSE06's valence-band top lies 0.20 eV below r²SCAN+rVV10's, and its conduction-band bottom 0.08 eV above r²SCAN+rVV10's, whose gap is 1.29 eV with the supercell's settings. These values leave out spin–orbit coupling, which narrows the ground state's gap by 0.14 eV. Unless it is said below, a deep level stays put while those edges move, so its depth changes by that edge's shift.", "The level (+1/0) is shallow: no deeper state of its electron was found by a search that began in PBEsol, and a hydrogen-like model with a calculated band mass of 0.33 free-electron masses binds it by roughly 0.022 eV.", "At a charge of +1, it has 1 As at 2.80 Å, 4 Sb at 3.14 Å and 4 Mg at 3.42 to 3.57 Å, where Ca had 1 As at 2.93 Å, 4 Sb at 3.20 to 3.23 Å and 4 Mg at 3.42 to 3.54 Å.", "The 4f electrons of Er are held in the core, so any band edge, level or trapping that they would bring is left out. At a charge of −1 the extra electrons spread widely from each of the search's usual starting structures that settled in PBEsol, whose conduction band lies too low. So four distorted starting structures were relaxed again at a k-point where that band lies 0.13 eV higher. None gave a settled structure with those electrons localised in the gap. A DX centre isn't ruled out.", "With the Fermi level at the valence-band top, the formation energy is 3.55 eV at a charge of −1. By these runs that charge is never stable, and in a larger cell the defect may not keep it.", "With the Fermi level less than 0.28 eV above the valence-band top its energy is below zero, so it would form until it had pushed the Fermi level back."]}, "run_times": {"this_property": ["Our DFT code, r²SCAN single point, 2 runs (10 atoms): 16 s (45 k-points) and 40 s (160 k-points) on 4 vCPUs (Intel Xeon).", "Our DFT code, r²SCAN single point with band energies, 2 runs (10 atoms, 45 k-points): 20 s (bands at 8 k-points) and 54 s (bands at 62 k-points) on 4 vCPUs (Intel Xeon).", "Our DFT code, HSE06 single point with band energies (10 atoms, 48 k-points, bands at 1 k-point): 2.4 min on 16 vCPUs (Intel Xeon).", "Our DFT code, r²SCAN single point with band energies (10 atoms, 80 k-points, bands at 4 k-points): 21 s on 4 vCPUs (Intel Xeon).", "Our DFT code, r²SCAN DFPT Γ-point phonons, permittivity and Born charges with their ground state (10 atoms, 80 k-points, further k-points of its own for the field's response): 56 s on 16 vCPUs (AMD EPYC).", "pydefect, finite-size charge corrections, 10 runs: 2 to 3 s each on 4 vCPUs, summing to 22 s.", "Its runs, timed or not, include those on the perfect crystal, and any on an element, but not those behind its hull of competing phases."]}}